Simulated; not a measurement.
{"formula": "Co5Ni2Rh2", "space_group": "P-1", "property": "magnetocrystalline anisotropy and orbital moments", "method": {"name": "r²SCAN with spin–orbit coupling, in the projected form, by second variation, summed by tetrahedra, without the spins' canting", "program": "dft", "known_error": "On 20 ferromagnetic metals in our tests, given their measured structures and orders, it had the measured easy direction for 16 and the anisotropy constant within a factor of two for 10, but another order can reverse its sign. r²SCAN has no unique form for spins that can tilt. On 60 random magnets with small cells, in the DFT code but with smearing, older PAW data and coarser k-meshes, the spin–orbit part in its multicollinear form, which we trust less, differed from the projected form's by a median of 21%, and had the other sign for 6."}, "notes": ["The anisotropy field is 2K/M, the magnetic hardness is √(K/μ₀M²), and the bound on the energy product is for a coercivity as large as that field.", "The anisotropy is for 0 K, and includes the dipolar energy. We haven't tested the orbital moments against measurements.", "An element's sites are numbered as they come in the structure.", "The remaining notes are on the crystal's structure and ground state.", "r²SCAN puts the magnetic metals Cr, Fe and Co too low in energy beside many of their compounds, so one that has been made can seem unstable, most of all where that element is among its competing phases.", "r²SCAN can give a metal moments that are too large, or that the real one lacks, and can choose the wrong order."], "caution": "The crystal's structure or ground state is in some doubt; see the notes after the results.", "structure": {"cell": {"a": 4.377, "b": 4.426, "c": 5.695, "alpha": 82.8, "beta": 74.75, "gamma": 79.56}, "sites": [["Co", "1a", 0, 0, 0], ["Co", "2i", 0.3346, 0.6576, 0.6793], ["Co", "2i", 0.4429, 0.8917, 0.2096], ["Ni", "2i", 0.2253, 0.4444, 0.1031], ["Rh", "2i", 0.1239, 0.2188, 0.5577]], "relaxed_in": "r²SCAN", "starting_structure": "a calculated one from the Alexandria database"}, "values": {"anisotropy_constant_MJ_per_m3": 0.29, "anisotropy_energy_meV_per_magnetic_atom": 0.027, "easy_axis": "[−0.28 1 −0.67]", "hard_axis": "[−0.18 1 0.87]", "direction_is_clear_of_the_k_point_error": true, "anisotropy_field_T": 0.51, "magnetic_hardness_parameter": 0.42, "bound_on_the_energy_product_kJ_per_m3": 377, "spin_magnetisation_T": 1.44, "orbital_moments_μB": {"spins along [−0.28 1 −0.67]": {"Co1": 0.083, "Co2": 0.086, "Co3": 0.085, "Ni": 0.049, "Rh": 0.055}, "spins along [1 0.07 −0.24]": {"Co1": 0.08, "Co2": 0.087, "Co3": 0.083, "Ni": 0.045, "Rh": 0.055}}}, "ground_state": {"method": "r²SCAN", "program": "dft", "energy_above_hull_meV_per_atom": 47, "magnetic_order": "ferromagnetic"}, "notes_on_the_results": {"notes": ["Spin–orbit coupling is added to the collinear state by second variation. In r²SCAN the spin moments within atomic spheres are Co1 2.05, Co2 2.11, Co3 2.08, Ni 0.81, Rh 0.81 μB. The magnetic atoms are taken to be those of Co1, Co2, Co3 and Ni.", "The easiest direction is [−0.28 1 −0.67]. Spins along [1 0.07 −0.24] cost 0.0271 meV per magnetic atom more, and along [−0.18 1 0.87], the hardest, 0.0418. The barrier between the first two is K = 0.291 MJ/m³, to within about 0.043 from the k-points and how they are summed.", "In meV per magnetic atom, the energy along [1 0.07 −0.24] less that along [−0.28 1 −0.67] is made of +0.0250 from spin–orbit coupling in second variation with smearing, +0.0014 from removing the smearing and +0.0007 from the dipolar fields between the atoms (without a sample's shape). Half the change in each element's spin–orbit energy is Co +0.0203, Ni +0.0179, Rh −0.0139. That splits what two elements cause together equally between them, and would add up to the first part if second order were exact.", "Orbital moments are means over a site's atoms, projected on orthogonalised (Löwdin) atomic orbitals, in second variation, and positive where parallel to the atom's spin.", "The dipolar part is summed over the spin density of the run without spin–orbit coupling. It leaves out each atom's field on itself, taking an atom to be all the points that lie nearest to it. With touching spheres as the atoms, it would be +0.0006 meV per magnetic atom, in place of +0.0007.", "In its projected form, r²SCAN sees the spin density only along the direction that is being tested, so a tilt of the spins away from that direction has no exchange field. Symmetry lets the spins cant when they lie along some of these directions. The projected form leaves out the energy of that canting, which can exceed the whole anisotropy, and reverse its sign.", "The finest k-mesh has 3,456 points. The directions' energies are summed on it by tetrahedra, which have no smearing but converge more slowly with the k-mesh. The density, the spin and orbital moments and the elements' shares have a Gaussian smearing of 0.1 eV. The PAW data and the cutoff, of 561 eV, are the defaults of the DFT code.", "The remaining notes are on the crystal's structure and ground state.", "The ground state leaves out spin–orbit coupling, which is strong on Rh, and can change or remove the moments, and with them the order and any gap."]}, "run_times": {"this_property": ["r²SCAN single point (9 atoms, 432 k-points, spin-polarised): 43 s on 8 vCPUs (Intel Xeon).", "NumPy and SciPy, dipolar sum over the spin density: 3 s on 8 vCPUs (Intel Xeon).", "r²SCAN single point with force-theorem magnetic anisotropy, continued from the converged state (9 atoms, 432 k-points, 3,456-point k-mesh for the non-self-consistent bands, spin-polarised): 7.4 min on 8 vCPUs (Intel Xeon).", "Together these used 65 vCPU-minutes."]}}